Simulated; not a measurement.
{"formula": "Sr2Sb2O2Se3", "space_group": "C2/m", "property": "electronic permittivity and Born charges", "method": {"name": "HSE06 perturbation theory, with the ions held, on the structure from r²SCAN", "program": "dft", "known_error": "In our tests of HSE06 on 19 crystals without moments, the electronic permittivity was typically 2% from the measured one, and at worst 35% too low."}, "notes": ["The indices and the reflectance, at normal incidence, hold well below the gap and above the vibrations, and the polarisability is by Clausius and Mossotti's relation. A single permittivity is a mean over directions, and the single index and the reflectance follow from the mean electronic permittivity. The principal indices are listed lowest first, and the birefringence is their spread.", "Tensors have x along a and y in the plane of a and b, and a Born tensor is that of the atom at its site's listed position, with a row for each direction of the field. An element's sites are numbered in the structure's order.", "The values leave out spin–orbit coupling.", "The remaining notes are on the crystal's structure and ground state.", "A measured crystal that otherwise matches it is reported with a distortion to a lower symmetry, which the calculated one lacks."], "caution": "Some of these results are doubtful; see the notes after them.", "structure": {"cell": {"a": 13.393, "b": 4.036, "c": 9.559, "beta": 123.41}, "sites": [["Sr", "4i", 0.1022, 0, 0.3938], ["Sb", "4i", 0.3082, 0, 0.8553], ["O", "4i", 0.3137, 0, 0.6547], ["Se", "2a", 0, 0, 0], ["Se", "4i", 0.3686, 0, 0.2966]], "relaxed_in": "r²SCAN", "starting_structure": "a measured one from the Crystallography Open Database"}, "values": {"electronic_permittivity": 9.43, "refractive_index": 3.07, "principal_refractive_indices": [2.105, 3.305, 3.598], "birefringence": 1.493, "reflectance_below_the_gap": 0.259, "electronic_polarisability_Å3_per_formula_unit": 38.0, "electronic_permittivity_tensor": [[8.22, 0, 3.2], [0, 12.9, 0], [3.2, 0, 7.13]], "born_charges_e": [{"site": "Sr", "mean": 2.94, "tensor": [[2.69, 0, 0.69], [0, 2.78, 0], [-0.04, 0, 3.36]]}, {"site": "Sb", "mean": 4.91, "tensor": [[3.83, 0, 1.2], [0, 7.79, 0], [1.31, 0, 3.11]]}, {"site": "O", "mean": -2.44, "tensor": [[-2.15, 0, 0.32], [0, -2.33, 0], [0.73, 0, -2.84]]}, {"site": "Se1", "mean": -3.76, "tensor": [[-3.36, 0, -1.44], [0, -5.34, 0], [-1.99, 0, -2.57]]}, {"site": "Se2", "mean": -3.53, "tensor": [[-2.69, 0, -1.49], [0, -5.57, 0], [-1.01, 0, -2.34]]}]}, "ground_state": {"method": "r²SCAN", "program": "dft", "energy_above_hull_meV_per_atom": 0, "magnetic_order": "none"}, "notes_on_the_results": {"notes": ["The DFT code puts the error of ε∞ from its k-points at 0.28, or 3.0% of its mean, which is within the 5% that we allow.", "Where the gap without exact exchange is narrow or closed, as it is here, HSE06's electronic permittivity can be far off.", "The structure's stability wasn't tested in HSE06. In r²SCAN a vibration at Γ is imaginary, at 20i cm⁻¹.", "The remaining notes are on the crystal's structure and ground state.", "The crystal's relaxation began in space group P2_1/c with 18 atoms in the primitive cell, and ended within 0.03 Å of the higher symmetry of space group C2/m.", "Without spin–orbit coupling, a narrow gap in r²SCAN of a compound of Sb, Te, Hg or Tl can be too wide as well as too narrow."]}, "run_times": {"this_property": ["HSE06 single point (9 atoms, 48 k-points): 18 s on 16 vCPUs (AMD EPYC).", "HSE06 DFPT permittivity and Born charges with their ground state (9 atoms, 48 k-points, 576-point k-mesh for the field's response in a reduced basis, 12-point k-mesh for the exact exchange in that response): 84 min on 32 vCPUs (Intel Xeon).", "Together these used 45 vCPU-hours."]}}